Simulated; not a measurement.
{"formula": "C18H32N4O4", "space_group": "P-1", "property": "relaxed structure and formation energy", "method": {"name": "r²SCAN+rVV10", "program": "dft", "known_error": "On molecular and organic crystals with hydrogen in our tests, none with a Hubbard U, it put 14 formation energies 0.1 eV per atom below their measured enthalpies, and made volumes 5% too small, on average. Its competing phases and elements may have used any of our builds. Put on one zero, their energies agreed within 0.13 meV per atom in nine of ten, but about one magnetic run in fifty ended in another state."}, "notes": ["The hull is built from a list of measured and predicted phases of these elements, in the same method. Most of those were relaxed by a learned potential and then loosely by DFT, which in a few left the potential's cell as it was.", "The formation energy leaves out zero-point energy, which matters with so much hydrogen, and in our tests those of compounds rich in N–H bonds lay 0.06 to 0.19 eV per atom below their measured enthalpies.", "The cohesive energy is relative to free atoms, and not to free molecules.", "An organic compound can lie far above the hull and still keep, since its bonds change only over high barriers.", "The groups are judged by their atoms' distances, and leave out bonds to metals.", "A label such as C1 counts that element's sites, in the structure's order.", "The formation energy is relative to graphite, H₂ molecules, O₂ molecules and N₂ molecules.", "Our list of phases has no other structure of this formula, so none was compared.", "In a crystal of molecules, the gap in r²SCAN+rVV10 was typically 35 to 45% narrower than by G₀W₀ in our tests."], "values": {"formation_energy_eV_per_atom": -0.312, "energy_above_hull_meV_per_atom": 81, "cohesive_energy_eV_per_atom": 4.52, "band_gap_eV": 4.87, "gap_is_direct": true, "least_direct_gap_eV": 4.87, "density_g_per_cm3": 1.26, "volume_Å3_per_atom": 8.37, "magnetic_order": "none", "covalent_groups_of_non_metals_per_formula_unit": {"C18H32N4O4": 1}, "dimensions_of_bonding": 0, "is_polar": false, "nearest_neighbours_Å": {"H–N": 1.02, "C–H": 1.09, "C–O": 1.23, "C–N": 1.33}, "neighbours": {"C1, C6 and C8": "3 H at 1.09 Å and 1 C at 1.53 Å", "C2 and C3": "2 H at 1.09 to 1.10 Å (106 to 107° apart) and 2 C at 1.52 to 1.54 Å (C–C–C 110 to 111°)", "C4": "1 H at 1.10 Å and 3 C (1 at 1.51, 1 at 1.52 and 1 at 1.54 Å)", "C5": "1 N at 1.48 Å and 3 C at 1.53 Å", "C7": "1 O at 1.23 Å, 1 N at 1.37 Å and 1 C at 1.51 Å", "C9": "1 O at 1.24 Å and 2 N at 1.33 and 1.40 Å", "H1, H2, H3, H4, H5, H6, H7, H8, H9, H10, H11, H12, H14 and H16": "1 C at 1.09 to 1.10 Å", "H13": "1 N at 1.03 Å, facing 1 O at 1.74 Å (N–H···O 174°)", "H15": "1 N at 1.02 Å, facing 1 O at 1.90 Å (N–H···O 135°)", "O1 and O2": "1 C at 1.23 to 1.24 Å", "N1 and N2": "1 H at 1.02 to 1.03 Å and 2 C at 1.33 to 1.48 Å (C–N–C 124 to 129°)"}, "lowest_mixture_of_other_formulas": [{"formula": "NH3·H2O", "space_group": "Pbca", "share_of_atoms": 0.483, "formation_energy_eV_per_atom": -0.675}, {"formula": "CH4", "space_group": "I-43m", "share_of_atoms": 0.259, "formation_energy_eV_per_atom": -0.258, "structure_is_from": "the Materials Project"}, {"formula": "C", "share_of_atoms": 0.259}], "energy_above_that_mixture_meV_per_atom": 81}, "structure": {"cell": {"a": 5.858, "b": 7.195, "c": 12.085, "alpha": 72.76, "beta": 87.37, "gamma": 87.02}, "sites": [["C", "2i", -0.0096, 0.3439, 0.3256], ["C", "2i", 0.02, 0.7877, 0.0249], ["C", "2i", 0.1569, 0.9205, 0.9249], ["C", "2i", 0.2052, 0.1084, 0.9515], ["C", "2i", 0.2377, 0.301, 0.3643], ["C", "2i", 0.2606, 0.3278, 0.4837], ["C", "2i", 0.3434, 0.2448, 0.8553], ["C", "2i", 0.3164, 0.0938, 0.3667], ["C", "2i", 0.4269, 0.4606, 0.1736], ["H", "2i", 0.0252, 0.6683, 0.7615], ["H", "2i", 0.0142, 0.3467, -0.0054], ["H", "2i", 0.0599, 0.9554, 0.8455], ["H", "2i", 0.0677, 0.5097, 0.6737], ["H", "2i", 0.1221, 0.7604, 0.6156], ["H", "2i", 0.1185, 0.7478, 0.1041], ["H", "2i", 0.1507, 0.2298, 0.5479], ["H", "2i", 0.2117, 0.4771, 0.4825], ["H", "2i", 0.2164, 0.99, 0.4334], ["H", "2i", 0.3039, 0.0745, 0.0307], ["H", "2i", 0.3166, 0.8467, 0.9079], ["H", "2i", 0.2943, 0.0679, 0.2837], ["H", "2i", 0.4049, 0.3865, 0.9749], ["H", "2i", 0.436, 0.2956, 0.5127], ["H", "2i", 0.4592, 0.5475, 0.3138], ["H", "2i", 0.5033, 0.9335, 0.6124], ["O", "2i", 0.3698, 0.2284, 0.7573], ["O", "2i", 0.3467, 0.3546, 0.122], ["N", "2i", 0.3882, 0.4442, 0.2857], ["N", "2i", 0.4324, 0.3911, 0.8892]], "relaxed_in": "r²SCAN+rVV10", "before_relaxation": {"source": "a measured one from the Crystallography Open Database", "space_group": "P-1", "cell": {"a": 6.092, "b": 7.325, "c": 12.473, "alpha": 73.83, "beta": 83.51, "gamma": 87.6}, "sites": [["C", "2i", 0.0144, 0.3184, 0.3292], ["C", "2i", 0.0169, 0.7964, 0.0068], ["C", "2i", 0.148, 0.945, 0.9126], ["C", "2i", 0.1993, 0.1156, 0.9537], ["C", "2i", 0.2544, 0.2933, 0.3568], ["C", "2i", 0.2635, 0.3095, 0.4762], ["C", "2i", 0.3299, 0.2628, 0.8547], ["C", "2i", 0.3389, 0.0943, 0.3546], ["C", "2i", 0.4368, 0.465, 0.1681], ["H", "2i", 0.0047, 0.6994, 0.7539], ["H", "2i", 0.0145, 0.328, 0.0223], ["H", "2i", 0.0488, 0.9921, 0.8407], ["H", "2i", 0.0522, 0.5407, 0.6684], ["H", "2i", 0.0879, 0.79, 0.6082], ["H", "2i", 0.1162, 0.7457, 0.0784], ["H", "2i", 0.1601, 0.1985, 0.5362], ["H", "2i", 0.2012, 0.4481, 0.4856], ["H", "2i", 0.238, 0.9885, 0.4198], ["H", "2i", 0.2998, 0.0642, 0.0249], ["H", "2i", 0.3019, 0.8814, 0.8826], ["H", "2i", 0.3261, 0.064, 0.274], ["H", "2i", 0.3954, 0.3724, 0.9786], ["H", "2i", 0.4326, 0.2894, 0.5008], ["H", "2i", 0.4611, 0.5278, 0.3174], ["H", "2i", 0.4877, 0.9278, 0.6274], ["O", "2i", 0.3414, 0.2587, 0.7576], ["O", "2i", 0.3584, 0.3609, 0.1215], ["N", "2i", 0.3923, 0.4419, 0.28], ["N", "2i", 0.4266, 0.3908, 0.8954]]}}, "measured": ["Measured at an unlisted temperature: a = 6.092 Å, b = 7.325 Å, c = 12.473 Å, α = 73.83°, β = 83.51° and γ = 87.60° (Schmidt et al., CrystEngComm, 2013; COD 7211046). The relaxed volume is 8.6% smaller. In the measured cell, the relaxed fractional coordinates put every atom but H within 0.28 Å of its measured place, and every H within 0.37 Å. A measured place of H is often rough, above all where it was found with X-rays, which hardly see H and put it too near the atom that it is bonded to."], "notes_on_the_results": {"notes": ["DFT reaches this structure both by itself and after a learned potential has taken the relaxation's first steps. No distortion of lower symmetry was looked for, except any that an order of spins or orbitals brings, so the crystal may be unstable against one.", "Its volume ends 9% smaller than in the measured structure from which it began. The calculation leaves out thermal and zero-point expansion.", "The strongest bonds, judged by their lengths, form separate C₁₈H₃₂O₄N₄ groups, and the shortest contact between those is H–O at 1.74 Å. Between atoms other than H it is O–N at 2.77 Å.", "No moments survive from a start with parallel spins.", "The band gap is direct, at the zone-boundary point k = (0.5, 0.5, 0.5). The conduction bands are as low at a point near k = (0.31, 0.43, 0.34), to within 0.01 eV. Here k is in the reciprocal axes of the conventional cell."]}, "run_times": {"relaxation_and_ground_state": ["The learned potential PET-MAD, first guess at the structure, which DFT may not use (58 atoms): 26 s on 4 vCPUs (Intel Xeon).", "r²SCAN+rVV10 single point, 2 runs (58 atoms, 24 k-points, spin-polarised): 13 to 14 s each on 16 vCPUs (AMD EPYC).", "r²SCAN+rVV10 relaxation, 5 runs (58 atoms): from 13 s (24 k-points, 2 steps) to 40 s (24 k-points, 13 steps) on 16 vCPUs, summing to 1.9 min.", "r²SCAN+rVV10 single point with band energies, 3 runs (58 atoms, 24 k-points): from 9 s (bands at 15 k-points) to 20 s (bands at 105 k-points) on 16 vCPUs (AMD EPYC), summing to 45 s.", "Together these used 51 vCPU-minutes."]}}